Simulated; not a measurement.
{"material": "amorphous B₀.₆Hf₀.₄O₁.₇ on monolayer MoTe₂", "family": "amorphous insulators on monolayer channels", "design": {"channel": "MoTe2", "host": "B", "guest": "Hf", "share": 0.4, "nitrogen": 0}, "what": "one cell of amorphous B₀.₆Hf₀.₄O₁.₇", "formula": "Hf17B26O73", "method": "Quenched from the melt with the learned potential PET-MAD, which also gave the vibrations, and relaxed with its cell in r²SCAN (our DFT code). The gap with vibrations is from one snapshot, so its difference from the gap at rest is noisy. A gap is at Γ. It passes over one filled level for every 20 anions, and up to as many empty ones that are spread over fewer than ten atoms. The optical permittivity is from r²SCAN in VASP.", "check_against_measurements": {"summary": "This method failed its check, against 20 barriers for holes by photoemission on MoS₂ and WS₂ of one or more layers. A change of insulator was 1.31 eV off (root mean square), where 0.5 was allowed and predicting no change gives 1.28. The values were 1.0 eV off, and the worst, one each of TiO₂ and ZnO, 2.5 eV. Three changes of channel on silica were 0.95 eV off, against 0.57. Six conduction edges by internal photoemission were from 0.4 eV too low to 1.4 eV too high. These figures are from before hydrogen was tethered to the anions in the melt. The channel's gap, which the barrier for electrons subtracts, is unchecked, as are the density, the permittivity and the bonds.", "properties": {}}, "caveats": ["By our own rule, a cell is partly crystallised if its cations' strongest Bragg peak is over half a perfect crystal's. Glassy ones have 0.15 to 0.4 of it, and some lie between.", "The hybrid's gaps of these glasses can miss those of real films by about 2 eV either way. Silica's is 9.9 eV against a measured 8.9 (Afanas'ev and Stesmans, 2000)."], "quench_ps": 14.1, "partly_crystallised": false, "density_g_cm3": 4.667, "optical_permittivity_zz": 2.722, "gap_ev": {"r2scan": 5.24, "hse06": 6.39, "dielectric_dependent_pbe0": 8.191, "dielectric_dependent_pbe0_with_vibrations": 7.835}, "cations": {"B": {"anions_around": 3.0, "median_bond_angstrom": 1.374}, "Hf": {"anions_around": 6.118, "median_bond_angstrom": 2.097}}, "largest_force_left_ev_angstrom": 0.051, "structure_from_learned_potential": {"lattice_angstrom": [[11.721, 0.0, 0.0], [0.0, 11.721, 0.0], [0.0, 0.0, 11.721]], "sites_fractional": [["O", 0.1617, 0.5153, 0.76], ["O", 0.7979, 0.4035, 0.4591], ["O", 0.8325, 0.1227, 0.3986], ["O", 0.6213, 0.138, 0.0405], ["B", 0.3029, 0.7934, 0.6829], ["B", 0.9095, 0.1601, 0.8146], ["B", 0.4667, 0.6373, 0.2605], ["B", 0.3151, 0.0107, 0.5121], ["O", 0.6592, 0.7693, 0.9163], ["O", 0.63, 0.9019, 0.7667], ["O", 0.2348, 0.8663, 0.0254], ["B", 0.6105, 0.8121, 0.0114], ["O", 0.4399, 0.5557, 0.3381], ["O", 0.2196, 0.9883, 0.4438], ["B", 0.6928, 0.5364, 0.0893], ["Hf", 0.9362, 0.1104, 0.2556], ["B", 0.4277, 0.6797, 0.0573], ["O", 0.9776, 0.9539, 0.2798], ["O", 0.0346, 0.6535, 0.4373], ["B", 0.1363, 0.8546, 0.9635], ["O", 0.7149, 0.6415, 0.1359], ["B", 0.9159, 0.1931, 0.0043], ["O", 0.052, 0.2283, 0.2811], ["B", 0.7267, 0.1485, 0.0811], ["O", 0.4077, 0.9461, 0.4945], ["O", 0.9699, 0.2244, 0.9006], ["B", 0.6306, 0.337, 0.2728], ["O", 0.3614, 0.2987, 0.6926], ["O", 0.4016, 0.9674, 0.0817], ["O", 0.2249, 0.0619, 0.0731], ["O", 0.0251, 0.8856, 0.5132], ["O", 0.5802, 0.5076, 0.0693], ["O", 0.0047, 0.6914, 0.6629], ["B", 0.2864, 0.9642, 0.0634], ["O", 0.7054, 0.5813, 0.4353], ["O", 0.5777, 0.3274, 0.1667], ["O", 0.3678, 0.3962, 0.5143], ["O", 0.1518, 0.5515, 0.2994], ["O", 0.134, 0.7609, 0.3092], ["B", 0.1088, 0.6478, 0.3473], ["Hf", 0.083, 0.3846, 0.2314], ["Hf", 0.5331, 0.9164, 0.6324], ["O", 0.401, 0.6381, 0.1625], ["Hf", 0.4608, 0.1323, 0.0854], ["O", 0.8547, 0.2071, 0.729], ["O", 0.2856, 0.0697, 0.6096], ["O", 0.5285, 0.0577, 0.2379], ["O", 0.677, 0.4414, 0.297], ["Hf", 0.2983, 0.4963, 0.4002], ["O", 0.1724, 0.3412, 0.8684], ["Hf", 0.9625, 0.8124, 0.3711], ["B", 0.1723, 0.3917, 0.9779], ["Hf", 0.2738, 0.8228, 0.4046], ["O", 0.395, 0.853, 0.7132], ["O", 0.1667, 0.3097, 0.0609], ["O", 0.27, 0.6892, 0.7283], ["O", 0.3712, 0.8466, 0.2803], ["O", 0.0344, 0.9142, 0.7404], ["Hf", 0.5264, 0.8843, 0.209], ["B", 0.4077, 0.3164, 0.5862], ["O", 0.8358, 0.9873, 0.6156], ["Hf", 0.1408, 0.1592, 0.9687], ["O", 0.1393, 0.4692, 0.5314], ["B", 0.5218, 0.4178, 0.1152], ["O", 0.9102, 0.5944, 0.1557], ["O", 0.2663, 0.3819, 0.2651], ["O", 0.3703, 0.6509, 0.9621], ["O", 0.5515, 0.7155, 0.2831], ["Hf", 0.3483, 0.151, 0.7678], ["O", 0.4055, 0.4139, 0.1161], ["O", 0.8311, 0.7881, 0.4861], ["O", 0.6458, 0.8962, 0.0797], ["B", 0.8888, 0.4886, 0.1061], ["B", 0.0722, 0.384, 0.5763], ["O", 0.0982, 0.3384, 0.6819], ["O", 0.6533, 0.9073, 0.3332], ["B", 0.8191, 0.6616, 0.1872], ["O", 0.2694, 0.6555, 0.4706], ["O", 0.803, 0.2037, 0.0093], ["O", 0.6314, 0.249, 0.3435], ["O", 0.6096, 0.0775, 0.5224], ["B", 0.3459, 0.3384, 0.188], ["B", 0.5366, 0.1457, 0.585], ["Hf", 0.2233, 0.629, 0.8907], ["B", 0.0052, 0.9673, 0.8396], ["B", 0.6965, 0.8216, 0.8175], ["B", 0.7259, 0.4763, 0.3988], ["O", 0.9715, 0.4097, 0.1044], ["O", 0.8289, 0.7391, 0.2725], ["O", 0.0338, 0.1235, 0.5707], ["Hf", 0.1223, 0.9906, 0.6054], ["B", 0.9122, 0.3968, 0.4381], ["O", 0.2251, 0.8262, 0.5991], ["O", 0.0661, 0.9489, 0.9397], ["Hf", 0.6608, 0.0836, 0.3468], ["O", 0.4966, 0.0944, 0.6845], ["O", 0.9877, 0.1403, 0.0779], ["O", 0.3659, 0.2274, 0.1853], ["O", 0.175, 0.5033, 0.9949], ["O", 0.1872, 0.106, 0.8127], ["B", 0.1457, 0.4001, 0.7671], ["Hf", 0.6793, 0.7459, 0.409], ["O", 0.3873, 0.1679, 0.9293], ["O", 0.7811, 0.4644, 0.0641], ["O", 0.5098, 0.7639, 0.0575], ["Hf", 0.871, 0.1368, 0.5709], ["O", 0.7957, 0.787, 0.7695], ["O", 0.1125, 0.7502, 0.923], ["Hf", 0.8964, 0.8255, 0.642], ["Hf", 0.1425, 0.6321, 0.6045], ["O", 0.7666, 0.1138, 0.1879], ["O", 0.5902, 0.7907, 0.5416], ["O", 0.9612, 0.4299, 0.3413], ["O", 0.4981, 0.2485, 0.5481], ["O", 0.9737, 0.3444, 0.5269], ["O", 0.9179, 0.0441, 0.8397]]}, "structure_after_r2scan": {"lattice_angstrom": [[11.614, -0.347, -0.075], [-0.347, 11.897, 0.14], [-0.075, 0.14, 11.557]], "sites_fractional": [["O", 0.1531, 0.5117, 0.7574], ["O", 0.7964, 0.428, 0.4688], ["O", 0.8356, 0.1233, 0.3979], ["O", 0.6159, 0.1585, 0.0439], ["B", 0.3065, 0.7925, 0.6818], ["B", 0.9187, 0.1434, 0.8121], ["B", 0.4652, 0.6424, 0.2566], ["B", 0.324, 0.0121, 0.5095], ["O", 0.6646, 0.7768, 0.9225], ["O", 0.6427, 0.9078, 0.7683], ["O", 0.24, 0.8625, 0.0244], ["B", 0.6112, 0.8241, 0.0103], ["O", 0.4379, 0.5616, 0.3376], ["O", 0.2275, 0.9891, 0.4398], ["B", 0.6854, 0.535, 0.084], ["Hf", 0.9375, 0.1088, 0.2529], ["B", 0.4253, 0.686, 0.0508], ["O", 0.9774, 0.956, 0.2833], ["O", 0.0346, 0.6484, 0.4374], ["B", 0.137, 0.845, 0.9659], ["O", 0.7098, 0.6387, 0.1301], ["B", 0.9245, 0.1773, 0.999], ["O", 0.0472, 0.2344, 0.2824], ["B", 0.7265, 0.152, 0.077], ["O", 0.4163, 0.952, 0.4934], ["O", 0.9844, 0.2076, 0.8963], ["B", 0.6283, 0.3427, 0.2782], ["O", 0.3668, 0.2954, 0.6928], ["O", 0.4037, 0.9791, 0.0807], ["O", 0.2186, 0.049, 0.0843], ["O", 0.0332, 0.8795, 0.5106], ["O", 0.5708, 0.5039, 0.0636], ["O", 0.0043, 0.6858, 0.6646], ["B", 0.2866, 0.9624, 0.0662], ["O", 0.6868, 0.5887, 0.4413], ["O", 0.5633, 0.331, 0.176], ["O", 0.3737, 0.3939, 0.5115], ["O", 0.1499, 0.5539, 0.2973], ["O", 0.1324, 0.7596, 0.3043], ["B", 0.1075, 0.646, 0.3451], ["Hf", 0.0761, 0.3902, 0.229], ["Hf", 0.5419, 0.9233, 0.6341], ["O", 0.4, 0.6379, 0.1561], ["Hf", 0.4566, 0.1461, 0.1014], ["O", 0.8606, 0.1904, 0.7274], ["O", 0.297, 0.0684, 0.6088], ["O", 0.5255, 0.0636, 0.2429], ["O", 0.67, 0.4492, 0.3028], ["Hf", 0.296, 0.4977, 0.4048], ["O", 0.1809, 0.342, 0.8673], ["Hf", 0.9659, 0.8103, 0.3661], ["B", 0.1731, 0.3887, 0.9782], ["Hf", 0.274, 0.8246, 0.4042], ["O", 0.4018, 0.8523, 0.7147], ["O", 0.1636, 0.3072, 0.0632], ["O", 0.2693, 0.6875, 0.7263], ["O", 0.3712, 0.8465, 0.2775], ["O", 0.0404, 0.9076, 0.7401], ["Hf", 0.527, 0.8931, 0.2057], ["B", 0.4135, 0.3149, 0.5844], ["O", 0.8464, 0.9767, 0.6073], ["Hf", 0.1613, 0.1561, 0.9701], ["O", 0.1366, 0.4653, 0.5277], ["B", 0.5097, 0.4174, 0.117], ["O", 0.905, 0.5946, 0.1564], ["O", 0.2592, 0.3842, 0.2716], ["O", 0.3696, 0.6542, 0.9534], ["O", 0.5507, 0.7248, 0.2773], ["Hf", 0.3516, 0.1497, 0.7698], ["O", 0.3926, 0.4082, 0.1151], ["O", 0.8344, 0.7817, 0.4827], ["O", 0.6477, 0.9106, 0.0759], ["B", 0.8816, 0.4909, 0.1045], ["B", 0.0676, 0.3782, 0.5747], ["O", 0.0978, 0.3321, 0.6806], ["O", 0.6552, 0.9159, 0.3333], ["B", 0.8154, 0.6602, 0.1836], ["O", 0.2703, 0.6574, 0.4695], ["O", 0.8098, 0.1859, 0.9966], ["O", 0.6424, 0.2529, 0.3454], ["O", 0.6158, 0.0864, 0.5315], ["B", 0.3328, 0.3357, 0.1955], ["B", 0.5425, 0.1515, 0.5926], ["Hf", 0.2171, 0.6261, 0.8887], ["B", 0.0097, 0.9562, 0.8404], ["B", 0.7022, 0.8241, 0.8189], ["B", 0.7178, 0.4892, 0.4062], ["O", 0.9632, 0.4158, 0.1002], ["O", 0.8273, 0.7382, 0.267], ["O", 0.0466, 0.1195, 0.5643], ["Hf", 0.1293, 0.9891, 0.6033], ["B", 0.904, 0.401, 0.4392], ["O", 0.2297, 0.8259, 0.5966], ["O", 0.0655, 0.9333, 0.9434], ["Hf", 0.6639, 0.09, 0.3511], ["O", 0.5041, 0.0998, 0.6955], ["O", 0.9929, 0.1315, 0.0799], ["O", 0.3516, 0.2266, 0.2008], ["O", 0.1722, 0.4984, 0.9959], ["O", 0.1872, 0.0995, 0.8075], ["B", 0.1453, 0.3967, 0.7658], ["Hf", 0.6758, 0.7521, 0.4105], ["O", 0.3577, 0.1766, 0.9427], ["O", 0.771, 0.4648, 0.0625], ["O", 0.5038, 0.7777, 0.0517], ["Hf", 0.8825, 0.1289, 0.569], ["O", 0.7945, 0.7826, 0.7679], ["O", 0.1109, 0.7407, 0.927], ["Hf", 0.9009, 0.8176, 0.6412], ["Hf", 0.1369, 0.6287, 0.6013], ["O", 0.7651, 0.1198, 0.1872], ["O", 0.5924, 0.8005, 0.5435], ["O", 0.9528, 0.4261, 0.3381], ["O", 0.5029, 0.2496, 0.5493], ["O", 0.9636, 0.34, 0.5271], ["O", 0.9237, 0.0291, 0.8369]]}, "run_times": ["r²SCAN and HSE06 on the channel in our DFT code, 2 runs (3 to 12 atoms): 17 to 235 s each on 16 vCPUs (AMD EPYC, Intel Xeon).", "melt, quench and vibrations of the glass with PET-MAD, 6 runs (116 atoms): 936 to 1,379 s each on 4 vCPUs (Intel Xeon).", "r²SCAN relaxation of the glass in our DFT code, 6 runs (116 atoms): 225 to 926 s each on 16 vCPUs (AMD EPYC).", "levels of the glass in our DFT code, once with HSE06 and twice with dielectric-dependent PBE0, 6 runs (116 atoms): 407 to 708 s each on 16 vCPUs (AMD EPYC, Intel Xeon).", "melt and quench of the film with PET-MAD, 16 runs (174 atoms): 967 to 1,529 s each on 4 vCPUs (Intel Xeon).", "relaxation of the sheet on the film with PET-MAD and D3, 16 runs (210 atoms): 500 to 803 s each on 4 vCPUs (AMD EPYC).", "r²SCAN+rVV10 relaxation of the stack in our DFT code, 16 runs (210 atoms): 131 to 244 s each on 16 vCPUs (AMD EPYC)."]}